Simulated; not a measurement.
{"formula": "TaVW2", "space_group": "Fm-3m", "property": "Bader charges", "method": {"name": "r²SCAN, with Bader's analysis of the density", "program": "our DFT code", "known_error": "In our tests on over 100 crystals, our DFT code's and VASP's mean charges of an element differed by 0.01 e in the median, and by about 0.3 e at most, in perchlorates, where our DFT code's match a calculation with all the electrons."}, "notes": ["A Bader charge is not an oxidation state: in a salt it's usually smaller, and in an alloy it also counts how the atoms share the space.", "Our own script averages the atoms' charges, and gives any maximum of the density on a bond between two like atoms of a non-metal or metalloid to those atoms.", "Electrons between the atoms, as in an electride, count as an atom's unless the density has a maximum there.", "The values leave out spin–orbit coupling."], "structure": {"cell": {"a": 6.304}, "sites": [["Ta", "4a", 0, 0, 0], ["V", "4b", 0.5, 0.5, 0.5], ["W", "8c", 0.25, 0.25, 0.25]], "relaxed_in": "r²SCAN", "starting_structure": "a calculated one from the Alexandria database"}, "values": {"mean_charges_e": {"Ta": 0.53, "V": 0.85, "W": -0.69}, "mean_basin_volumes_Å3": {"Ta": 14.7, "V": 10.3, "W": 18.8}}, "ground_state": {"method": "r²SCAN", "program": "our DFT code", "energy_above_hull_meV_per_atom": 93, "magnetic_order": "none"}, "run_times": {"this_property": ["Our DFT code, r²SCAN single point with Bader charges (4 atoms, 15×15×15 k-mesh): 24 s on 4 vCPUs (Intel Xeon)."]}}